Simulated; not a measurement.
{"formula": "Fe2AsP3", "space_group": "Pm", "property": "spin–orbit splittings at the band edges", "method": {"name": "r²SCAN with spin–orbit coupling", "program": "dft", "known_error": "In our tests on 11 semiconductors with no atom heavier than tellurium, r²SCAN's split-off energies were typically 5% under the measured ones (in Carrier and Wei, arXiv:cond-mat/0403409), while its gaps are usually too narrow, and its spin splittings have had only one test against measurement (Sakano et al., arXiv:1205.3005)."}, "notes": ["The bands, and so the gap, were made self-consistent with spin–orbit coupling, with no atom moved.", "Coordinates of k are in the reciprocal axes of the conventional cell.", "The remaining notes are on the crystal's structure and ground state.", "r²SCAN puts the magnetic metals Cr, Fe and Co too low in energy beside many of their compounds, so one that has been made can seem unstable, most of all where that element is among its competing phases."], "values": {"r²SCAN_gap_without_the_coupling_eV": 0.52, "r²SCAN_gap_with_the_coupling_eV": 0.5, "valence_top_at": "near k = (0, 0.21, 0.5)", "conduction_bottom_at": "near k = (0, 0.26, 0)", "valence_spin_splitting_meV": 28, "conduction_spin_splitting_meV": 4}, "structure": {"cell": {"a": 5.01, "b": 2.759, "c": 5.72, "beta": 90.67}, "sites": [["Fe", "1a", 0, 0, 0], ["Fe", "1b", 0.4839, 0.5, 0.5139], ["As", "1a", 0.8254, 0, 0.3768], ["P", "1a", 0.1757, 0, 0.6466], ["P", "1b", 0.3236, 0.5, 0.1382], ["P", "1b", 0.6671, 0.5, 0.8777]], "relaxed_in": "r²SCAN", "starting_structure": "a calculated one from the Open Quantum Materials Database"}, "ground_state": {"method": "r²SCAN", "program": "dft", "energy_above_hull_meV_per_atom": 29, "magnetic_order": "none"}, "notes_on_the_results": {"notes": ["Without the coupling, neither edge is a threefold level that lies clear of the other bands, so no split-off energy is given.", "Spins at the valence edge: the band's two branches lie 28 meV apart, with their spins roughly along [1 0 −3]. The edge is a valley away from the k-points at which time reversal makes them meet, so it has no linear coefficient. Of such points the band comes nearest to the edge at the zone-boundary point k = (0.5, 0.5, −0.5), 54 meV lower, near which its branches part by 2αk, with α of 0.10 eV Å roughly along [0 0 1] and next to nothing across it.", "Spins at the conduction edge: the band's two branches lie 4.1 meV apart. The edge is a valley away from the k-points at which time reversal makes them meet, so it has no linear coefficient.", "The remaining notes are on the crystal's structure and ground state.", "At its size, the gap in r²SCAN is typically 20 to 40% too narrow, by our tests, and can be under half the real one."]}, "run_times": {"this_property": ["r²SCAN+SOC single point with band energies (6 atoms, 192 k-points, with a search for the band edges over many further k-points): 17 s on 16 vCPUs (AMD EPYC)."]}}